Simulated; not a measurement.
{"formula": "CdGeN2", "space_group": "I-42d", "property": "infrared spectrum", "method": {"name": "r²SCAN, from the harmonic vibrations at Γ and the Born charges", "program": "dft", "known_error": "In our tests of r²SCAN on 200 measured infrared and Raman lines of 41 crystals, half of the frequencies were within 1.6% and nine in ten within 7%, soft ones worst, but no intensity was compared with a measurement."}, "notes": ["By symmetry, the optical modes are A1 + 3B1, seen in Raman spectra alone; 3B2 + 6E, seen in both Raman and infrared spectra; and 2A2, seen in neither.", "Only a few kinds of bond are examined in naming a mode's motion, so it may also stretch others.", "The lines are at their harmonic, transverse frequencies. Stability away from Γ wasn't calculated. Intensities are areas, averaged over directions and for a mole of the formula as it's written. A relative one has the largest as 100, and is null where symmetry forbids the line. Brackets give the direction of the field that is absorbed. Only the main shares of the kinetic energy are given.", "The remaining notes are on the crystal's structure and ground state.", "The gap in r²SCAN is typically 20 to 30% too narrow, by our tests."], "structure": {"cell": {"a": 4.92, "c": 8.624}, "sites": [["Cd", "4a", 0, 0, 0], ["Ge", "4b", 0, 0, 0.5], ["N", "8d", 0.3186, 0.25, 0.125]], "relaxed_in": "r²SCAN", "starting_structure": "a calculated one from the Materials Project"}, "values": {"infrared_active_lines": 9, "strongest_line_cm-1": 553, "its_intensity_km_per_mol": 1627, "total_intensity_km_per_mol": 3866, "highest_polar_longitudinal_frequency_cm-1": 809, "lines": [{"frequency_cm-1": 118, "symmetry": "B1", "relative_intensity": null, "raman_active": true, "kinetic_energy": "Cd 96%"}, {"frequency_cm-1": 120, "symmetry": "E (⊥ c)", "relative_intensity": 0, "raman_active": true, "kinetic_energy": "Cd 92%"}, {"frequency_cm-1": 134, "symmetry": "B2 (∥ c)", "relative_intensity": 2, "raman_active": true, "kinetic_energy": "Cd 46%, Ge 45%"}, {"frequency_cm-1": 188, "symmetry": "E (⊥ c)", "relative_intensity": 4, "raman_active": true, "kinetic_energy": "Ge 49%, Cd 43%"}, {"frequency_cm-1": 287, "symmetry": "E (⊥ c)", "relative_intensity": 2, "raman_active": true, "kinetic_energy": "Ge 87%"}, {"frequency_cm-1": 331, "symmetry": "B1", "relative_intensity": null, "raman_active": true, "kinetic_energy": "Ge 94%"}, {"frequency_cm-1": 400, "symmetry": "E (⊥ c)", "relative_intensity": 18, "raman_active": true, "kinetic_energy": "N 93%"}, {"frequency_cm-1": 417, "symmetry": "B2 (∥ c)", "relative_intensity": 44, "raman_active": true, "kinetic_energy": "N 86%"}, {"frequency_cm-1": 487, "symmetry": "A2", "relative_intensity": null, "raman_active": false, "kinetic_energy": "N 100%"}, {"frequency_cm-1": 553, "symmetry": "E (⊥ c)", "relative_intensity": 100, "raman_active": true, "kinetic_energy": "N 81%, Ge 19%", "motion": "stretches Ge–N"}, {"frequency_cm-1": 571, "symmetry": "A1", "relative_intensity": null, "raman_active": true, "kinetic_energy": "N 100%"}, {"frequency_cm-1": 609, "symmetry": "B1", "relative_intensity": null, "raman_active": true, "kinetic_energy": "N 97%"}, {"frequency_cm-1": 739, "symmetry": "E (⊥ c)", "relative_intensity": 37, "raman_active": true, "kinetic_energy": "N 93%", "motion": "stretches Ge–N"}, {"frequency_cm-1": 741, "symmetry": "B2 (∥ c)", "relative_intensity": 32, "raman_active": true, "kinetic_energy": "N 92%", "motion": "stretches Ge–N"}, {"frequency_cm-1": 785, "symmetry": "A2", "relative_intensity": null, "raman_active": false, "kinetic_energy": "N 100%", "motion": "stretches Ge–N"}]}, "ground_state": {"method": "r²SCAN", "program": "dft", "energy_above_hull_meV_per_atom": 10, "magnetic_order": "none"}, "notes_on_the_results": {"notes": ["The Born charges, as means over directions and each element's atoms, are 2.27 for Cd, 3.26 for Ge and −2.77 for N. A line's dipole needn't follow from the mean Born charges, since their principal values run from −3.46 to −2.26 for N.", "The remaining notes are on the crystal's structure and ground state.", "The crystal lies 10 meV per atom above another structure of this formula, one from the Materials Project in space group Pna2_1."]}, "run_times": {"this_property": ["r²SCAN DFPT Γ-point phonons, permittivity and Born charges with their ground state (8 atoms, 200 k-points, 600-point k-mesh for the density and further k-points of its own for the field's response): 42 s on 16 vCPUs (AMD EPYC)."]}}